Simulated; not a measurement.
{"material": "amorphous Sn₆₅Zn₃₅ oxide", "family": "amorphous oxide semiconductors", "design": {"base": "Sn", "second": "Zn", "second_percent": 35, "third": null, "third_percent": 0, "fourth": null, "fourth_percent": 0}, "nominal_atomic_percent": {"O": 62.26, "Sn": 24.53, "Zn": 13.21}, "method": "One cell of this glass, which learned potentials quenched from the melt and DFT then relaxed. One cell's values scatter about the glass's. Springs kept the hot anions from pairing. So fast a quench leaves more disorder than a real glass has, and the composition may really crystallise or unmix. VASP then calculated the cells in r²SCAN+rVV10 at one k-point, without spin. A cell counts as relaxed if no force is over 0.15 eV/Å. A learned potential proposes how the ions follow a strain or a field, and directions in which it slides are pinned. That can leave one cell's modulus a fifth too high. The moduli are Voigt's averages, an upper bound. Neighbours are counted within 1.32 times the cation's usual distance to its three nearest anions, and their means are over the cations. The mean bond length averages each kind of bond's median. The formation energy is from the elements' crystals and molecules, whose runs had their own cutoff and k-meshes, with no correction. The electrons' responses are plain r²SCAN's. The spectrum is of independent electrons on a finer mesh, with the empty bands raised by HSE06's shift. Tauc's line is fitted where α is 30,000 to 200,000 per cm, and no gap is given where it ends well below the cells' lowest transitions. The index is at 633 nm, from ε∞ in a finite field, with that spectrum's dispersion.", "check_against_measurements": {"summary": "Against measurements on dense films and bulk glasses of oxides and oxynitrides, this method's mean error, and its root-mean-square error in a change, were: density 1% low and 5% (45 cases); Young's modulus 18% low and 21% (29 cases); index 1% high and 3% (34 cases); dielectric constant κ 3% low and 37% (76 cases); Tauc gap 13% low and 23% (31 cases, and 1 with no value). Over amorphous materials of all sorts, they were 1% high and 2% for 50 bond lengths, and 1% high and 13% for 53 coordination numbers. No formation energy or thermal conductivity was compared.", "properties": {"density": {"bar": "met", "least_change_taken_as_resolved": "12%"}, "Young's modulus": {"bar": "missed, with an error in a change of 21% (23% among films), against a bar of 11% and 64% for predicting no change", "least_change_taken_as_resolved": "26%"}, "refractive index": {"bar": "missed, with an error in a change of 4.1% among films, against a bar of 3.5% and 19% for predicting no change", "least_change_taken_as_resolved": "7%"}, "dielectric constant κ": {"bar": "missed, with an error in a change of 37% (45% among films), against a bar of 15% and 90% for predicting no change", "least_change_taken_as_resolved": "57%"}, "mean bond length": {"bar": "missed, with an error in a change of 2.7% among films, against a bar of 2% and 22% for predicting no change", "least_change_taken_as_resolved": "4%"}, "mean coordination number": {"bar": "missed, with an error in a change of 13% (15% among films), against a bar of 10% and 69% for predicting no change", "least_change_taken_as_resolved": "17%"}}}, "atoms_in_the_cell": {"O": 61, "Sn": 24, "Zn": 13}, "density_g_per_cm3": 6.321, "youngs_modulus_gpa": 100.463, "mean_coordination": 5.297, "mean_bond_length_angstrom": 2.042, "formation_energy_ev_per_atom": -1.692, "bulk_modulus_gpa": 106.702, "shear_modulus_gpa": 37.4, "failures": [], "structure_from_the_learned_potential": {"cubic_cell_side_angstrom": 10.735, "positions_angstrom": {"O": [[10.118, 6.744, 8.011], [4.633, 6.267, 9.21], [3.626, 6.095, 0.973], [8.673, 9.254, 6.998], [0.026, 9.392, 4.937], [7.835, 0.683, 8.913], [0.642, 8.608, 10.273], [5.933, 8.778, 7.895], [2.654, 1.24, 9.399], [2.796, 3.441, 2.872], [9.375, 4.992, 2.601], [6.519, 7.848, 10.631], [2.308, 0.62, 3.856], [3.825, 3.579, 0.28], [3.381, 7.129, 6.582], [8.692, 8.82, 9.612], [1.085, 5.243, 0.126], [5.621, 3.186, 2.943], [1.825, 10.056, 1.398], [3.994, 2.251, 5.285], [6.315, 5.489, 1.966], [9.602, 4.458, 5.789], [2.535, 4.517, 5.65], [2.984, 4.147, 8.221], [1.314, 2.107, 6.318], [7.286, 6.315, 7.491], [8.238, 3.376, 7.791], [9.876, 0.482, 10.623], [8.733, 3.081, 1.094], [6.12, 0.398, 6.198], [5.219, 0.022, 9.359], [7.36, 8.007, 2.76], [0.786, 2.567, 0.845], [5.22, 0.025, 3.484], [6.004, 7.769, 5.404], [1.302, 5.905, 3.415], [1.904, 6.536, 8.793], [0.289, 4.069, 8.238], [3.001, 10.13, 6.83], [8.952, 1.46, 6.104], [7.989, 10.205, 4.297], [10.668, 1.237, 8.3], [0.704, 9.338, 7.654], [0.046, 2.571, 3.959], [9.837, 8.103, 1.849], [2.838, 8.632, 4.027], [3.851, 0.869, 1.1], [7.256, 10.463, 0.765], [6.501, 2.954, 5.83], [9.231, 7.205, 4.842], [3.424, 8.731, 9.664], [9.054, 6.139, 10.528], [5.397, 5.117, 6.431], [9.912, 10.633, 2.662], [6.367, 2.45, 0.068], [4.657, 8.812, 1.733], [0.888, 6.652, 5.861], [7.361, 5.131, 4.367], [7.733, 2.067, 3.509], [4.331, 5.954, 3.703], [5.232, 2.438, 8.136]], "Sn": [[7.11, 1.735, 7.368], [4.238, 3.568, 6.758], [10.298, 5.574, 4.263], [10.246, 8.168, 6.54], [6.233, 6.682, 3.769], [2.032, 2.532, 4.501], [5.31, 6.95, 7.294], [2.977, 5.143, 9.988], [4.576, 7.633, 0.078], [3.412, 10.121, 2.67], [4.635, 1.821, 10.096], [4.346, 4.543, 2.156], [0.134, 6.754, 9.936], [10.193, 2.757, 7.021], [2.686, 6.719, 4.645], [7.576, 3.91, 2.552], [7.546, 4.7, 6.347], [9.269, 8.841, 3.608], [5.802, 1.688, 4.379], [9.383, 1.124, 4.156], [10.643, 9.74, 0.978], [1.467, 5.287, 7.26], [8.077, 1.458, 0.169], [6.87, 9.6, 9.622]], "Zn": [[9.72, 10.2, 8.55], [10.528, 4.136, 1.217], [8.117, 7.245, 1.034], [2.427, 8.439, 7.993], [4.735, 10.348, 7.466], [7.103, 9.358, 5.923], [2.789, 10.321, 10.443], [0.647, 1.919, 9.895], [8.309, 7.011, 8.882], [1.746, 0.634, 7.629], [1.904, 9.924, 5.209], [2.454, 2.132, 1.451], [6.414, 9.742, 2.322]]}}, "structure_relaxed_by_dft": {"cubic_cell_side_angstrom": 10.709, "positions_angstrom": {"O": [[10.094, 6.712, 7.987], [4.632, 6.241, 9.188], [3.613, 6.086, 0.974], [8.641, 9.24, 6.993], [0.007, 9.383, 4.919], [7.822, 0.677, 8.897], [0.664, 8.595, 10.24], [5.926, 8.756, 7.872], [2.65, 1.25, 9.375], [2.777, 3.443, 2.861], [9.334, 4.999, 2.585], [6.521, 7.806, 10.594], [2.295, 0.623, 3.846], [3.823, 3.573, 0.274], [3.374, 7.113, 6.561], [8.692, 8.777, 9.609], [1.098, 5.246, 0.129], [5.597, 3.168, 2.925], [1.823, 10.038, 1.399], [3.982, 2.254, 5.267], [6.292, 5.473, 1.936], [9.584, 4.45, 5.779], [2.508, 4.521, 5.623], [2.955, 4.131, 8.202], [1.325, 2.123, 6.314], [7.275, 6.303, 7.457], [8.218, 3.368, 7.783], [9.866, 0.479, 10.597], [8.713, 3.081, 1.08], [6.101, 0.397, 6.186], [5.214, 0.018, 9.346], [7.358, 7.975, 2.749], [0.779, 2.585, 0.847], [5.2, 0.021, 3.486], [5.973, 7.749, 5.38], [1.293, 5.914, 3.375], [1.903, 6.527, 8.76], [0.273, 4.053, 8.242], [2.997, 10.116, 6.807], [8.93, 1.443, 6.091], [7.945, 10.175, 4.272], [10.637, 1.24, 8.281], [0.704, 9.314, 7.626], [0.034, 2.579, 3.963], [9.847, 8.062, 1.854], [2.813, 8.611, 4.011], [3.854, 0.863, 1.102], [7.248, 10.426, 0.771], [6.502, 2.944, 5.811], [9.198, 7.182, 4.836], [3.427, 8.703, 9.64], [9.054, 6.09, 10.517], [5.376, 5.092, 6.418], [9.872, 10.607, 2.642], [6.362, 2.444, 0.083], [4.664, 8.769, 1.751], [0.88, 6.648, 5.843], [7.334, 5.117, 4.349], [7.719, 2.068, 3.497], [4.312, 5.936, 3.689], [5.22, 2.438, 8.123]], "Sn": [[7.093, 1.726, 7.355], [4.207, 3.557, 6.749], [10.275, 5.558, 4.239], [10.206, 8.148, 6.524], [6.208, 6.665, 3.744], [2.023, 2.536, 4.486], [5.294, 6.93, 7.274], [2.974, 5.137, 9.959], [4.579, 7.61, 0.088], [3.407, 10.091, 2.665], [4.63, 1.819, 10.081], [4.327, 4.528, 2.144], [0.141, 6.747, 9.91], [10.165, 2.748, 7.004], [2.671, 6.701, 4.632], [7.551, 3.9, 2.532], [7.531, 4.684, 6.327], [9.235, 8.81, 3.596], [5.784, 1.685, 4.37], [9.359, 1.115, 4.145], [10.623, 9.71, 0.977], [1.434, 5.275, 7.244], [8.07, 1.445, 0.175], [6.869, 9.565, 9.597]], "Zn": [[9.714, 10.175, 8.55], [10.485, 4.159, 1.183], [8.111, 7.212, 1.037], [2.429, 8.419, 7.965], [4.721, 10.328, 7.459], [7.065, 9.329, 5.916], [2.783, 10.292, 10.412], [0.663, 1.946, 9.861], [8.277, 6.958, 8.883], [1.748, 0.643, 7.617], [1.887, 9.908, 5.203], [2.438, 2.116, 1.45], [6.42, 9.729, 2.346]]}}, "run_times": ["melt and quench on the learned potential PET-MAD-S 1.6 (with VASP's single points, to correct its pressure), 6 runs (98 to 101 atoms): 1,892 to 4,154 s each on 16 vCPUs (AMD EPYC, Intel Xeon).", "r²SCAN+rVV10 relaxation in VASP, 6 runs (98 to 101 atoms): 1,034 to 3,694 s each on 16 vCPUs (AMD EPYC).", "r²SCAN response to a field in VASP, 4 runs (98 to 101 atoms): 2,164 to 3,597 s each on 16 vCPUs (AMD EPYC, Intel Xeon).", "r²SCAN+rVV10 force constants in VASP, 4 runs (98 to 101 atoms): 1,792 to 2,992 s each on 16 vCPUs (AMD EPYC, Intel Xeon).", "r²SCAN+rVV10 elastic constants in VASP, 6 runs (98 to 101 atoms): 2,199 to 4,048 s each on 16 vCPUs (AMD EPYC).", "HSE06 levels in VASP, 4 runs (98 to 101 atoms): 338 to 511 s each on 16 vCPUs (AMD EPYC).", "r²SCAN optical spectrum in VASP, 4 runs (98 to 101 atoms): 1,434 to 2,097 s each on 16 vCPUs (AMD EPYC)."]}